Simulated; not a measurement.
{"pair": "Cu–Hf", "atomic_numbers": [29, 72], "series": ["Short-range repulsion between Cu and another atom", "Short-range repulsion between Hf and another atom"], "about": "The energy of two neutral atoms as they're pushed together, over that of the separate atoms in the same method. It sets how an ion scatters and slows in plasma etching, sputtering and implantation. Each value is that of the lowest electronic state found with the nuclei at rest. A real collision can be too fast to stay in that state, and can eject electrons, and in a solid the neighbours change the last few eV.", "method": "All-electron calculations in PySCF, spin-unrestricted, with scalar relativity (spin-free X2C), Gaussian nuclei, density fitting and no spin–orbit coupling. The basis is Dyall's uncontracted all-electron triple-zeta one, to which we added even-tempered diffuse functions, and d and f functions in its gaps. It has no counterpoise correction. Of the functionals, r²SCAN is the main one, and only ωB97M-V has a term for dispersion.", "search": "At each distance r²SCAN searched the spins and the numbers of filled σ, π, δ and φ orbitals, in the like double-zeta basis, with real orbitals and the symmetry C2v. It moved one electron at a time, tried the neighbouring distances' configurations and orbitals, and tried opposite spins on the two atoms. The other methods ranked up to twelve of its configurations within 2 eV of its lowest, in that basis. Its own lowest few and each of theirs were then run in the triple-zeta basis, where each method gives its lowest. They all start from r²SCAN's orbitals, so they can miss a state that it puts higher or lacks, as where Hartree–Fock would part the two spins further, or slide into another of the same symmetry. No solution's stability was tested, so one may be a saddle point, and too high. For each free atom, up to eight within 2 eV were run in every method. A d-block atom was also run from every high-spin filling of its s and d orbitals, and of their hybrids. Under about 100 eV, Hartree–Fock then made a like search of its own for the pair, and gives the lower of its two results. MP2 and CCSD(T) weren't run on that search's states.", "correlated_methods": "CCSD(T) is unrestricted MP2 in the triple-zeta basis, plus the difference between CCSD(T) and MP2 in the double-zeta one, without its highest empty orbitals. For the pair it's the lowest over the configurations that are lowest in r²SCAN, ωB97M-V or MP2. A run with an amplitude over 0.6 has broken down, and isn't counted, for the pair or for an atom. CCSD(T) also needs the same Hartree–Fock determinant in both bases. So under 100 eV it isn't given where a jump in the difference between their MP2 correlation energies suggests otherwise, as at about 0.2% of points. MP2 and CCSD(T) correlate the outer 35 of the 101 electrons, and are given only at distances where a gap still lies between those and the rest. In MP2 tests of four heavy pairs that freeze shallow shells, that raised the repulsion by up to 4% at 20 to 110 eV, and by up to 16% at a few eV.", "formulas": "ZBL, Kr–C and Molière aren't calculations of this pair. They're the general screened Coulomb formulas that simulators of sputtering and implantation use, with the last two on Firsov's screening length, as in SDTrimSP's manual (Mutzke et al., report IPP 2019-02).", "numerical_checks": "A sample of 89 pairs was searched again, about twice as widely. Atoms with open d shells are the hardest to search, and there is one such atom in 39 of those pairs, and two in 14. Of the sample's 1845 distances, the second search was over 0.05 eV lower at 5 (at worst by 0.08 eV, for Mg–La at 2.2 Å, or 4% of its energy of 2.11 eV), and the first at 4 (at worst by 0.12 eV, for Br–Zr at 2 Å, or 7.1% of its energy of -1.67 eV). At 24 test geometries of 12 pairs, a much finer grid, exact integrals on the same density, and dropping fewer nearly dependent functions each moved r²SCAN's repulsion by at most 0.004 eV, and at most 0.7%.", "lab_check": "This sort of pair hasn't been checked against measurements, which we have only for pairs of noble gases. Pairs of noble gases missed our check against 26 curves of 14 pairs, which were fitted to the scattering of fast beams between 1954 and 1974, and mostly come from one review (Leonas, Sov. Phys. Usp. 15, 266 (1973)). At the middles of those curves, from 0.4 to 78 eV, r²SCAN's closest approach is off by a mean 5.4% (the mark was 5%, the signed mean is +3.7% and the worst 13%), CCSD(T)'s by 5.4% and the ZBL formula's by 9.7%. In its changes between pairs, of a mean 0.61 Å, r²SCAN is off by 21% (the mark was a third), with the right sign in 219 of the 222 over 0.1 Å.", "doubts": ["All the methods lack spin–orbit coupling, which is strong in Hf. In rough tests of six pairs with W, Pt, Pb or Bi (smeared r²SCAN without spin, in the double-zeta basis), it raised the repulsion by 8 to 48% at 2 to 5 eV, and moved it by up to 5% near 35 eV, and by at most 0.6% over 200 eV. So the last few eV are probably too low, and the free atom's spin needn't be the real one's.", "Some of these results are doubtful; see the notes after them."], "free_atoms_in_r²SCAN": {"Cu": {"spin": 1, "highest_filled_level_eV": -4.91}, "Hf": {"spin": 2, "highest_filled_level_eV": -3.78}}, "energies_eV": [{"distance_Å": 0.35, "r²SCAN": 7437.0, "LDA": 7421.8, "PBE0": 7433.0, "ωB97M-V": 7437.5, "Hartree–Fock": 7434.9, "MP2": 7440.3, "CCSD(T)": 7439.4, "ZBL": 8216.8, "Kr–C": 7564.9, "Molière": 8512.1}, {"distance_Å": 0.4, "r²SCAN": 4997.5, "LDA": 4986.8, "PBE0": 4994.8, "ωB97M-V": 4998.3, "Hartree–Fock": 4992.8, "ZBL": 5678.5, "Kr–C": 5192.0, "Molière": 6108.5}, {"distance_Å": 0.45, "r²SCAN": 3476.2, "LDA": 3467.3, "PBE0": 3474.4, "ωB97M-V": 3477.4, "Hartree–Fock": 3473.1, "ZBL": 4034.6, "Kr–C": 3658.4, "Molière": 4478.4}, {"distance_Å": 0.5, "r²SCAN": 2486.0, "LDA": 2479.1, "PBE0": 2484.9, "ωB97M-V": 2487.6, "Hartree–Fock": 2484.3, "ZBL": 2931.9, "Kr–C": 2634.7, "Molière": 3335.3}, {"distance_Å": 0.6, "r²SCAN": 1328.7, "LDA": 1324.0, "PBE0": 1328.7, "ωB97M-V": 1331.0, "Hartree–Fock": 1329.6, "ZBL": 1631.6, "Kr–C": 1439.6, "Molière": 1912.6}, {"distance_Å": 0.7, "r²SCAN": 719.2, "LDA": 716.1, "PBE0": 719.6, "ωB97M-V": 721.4, "Hartree–Fock": 719.8, "ZBL": 957.1, "Kr–C": 829.5, "Molière": 1131.2}, {"distance_Å": 0.8, "r²SCAN": 401.9, "LDA": 399.7, "PBE0": 402.6, "ωB97M-V": 403.8, "Hartree–Fock": 402.9, "MP2": 400.7, "CCSD(T)": 401.5, "ZBL": 583.8, "Kr–C": 496.7, "Molière": 683.6}, {"distance_Å": 0.9, "r²SCAN": 234.2, "LDA": 232.5, "PBE0": 235.0, "ωB97M-V": 235.9, "Hartree–Fock": 235.7, "MP2": 233.0, "CCSD(T)": 233.8, "ZBL": 367.2, "Kr–C": 305.9, "Molière": 419.8}, {"distance_Å": 1.0, "r²SCAN": 140.6, "LDA": 139.1, "PBE0": 141.5, "ωB97M-V": 142.2, "Hartree–Fock": 142.8, "MP2": 139.7, "CCSD(T)": 140.5, "ZBL": 237.0, "Kr–C": 192.4, "Molière": 261.1}, {"distance_Å": 1.1, "r²SCAN": 85.52, "LDA": 84.14, "PBE0": 86.46, "ωB97M-V": 87.08, "Hartree–Fock": 88.33, "MP2": 84.75, "CCSD(T)": 85.73, "ZBL": 156.5, "Kr–C": 122.9, "Molière": 164.0}, {"distance_Å": 1.2, "r²SCAN": 52.14, "LDA": 50.84, "PBE0": 53.11, "ωB97M-V": 53.65, "Hartree–Fock": 55.34, "MP2": 51.26, "CCSD(T)": 52.56, "ZBL": 105.3, "Kr–C": 79.44, "Molière": 103.9}, {"distance_Å": 1.3, "r²SCAN": 31.77, "LDA": 30.56, "PBE0": 32.76, "ωB97M-V": 33.24, "Hartree–Fock": 35.21, "MP2": 30.86, "CCSD(T)": 32.24, "ZBL": 72.23, "Kr–C": 51.83, "Molière": 66.25}, {"distance_Å": 1.4, "r²SCAN": 19.34, "LDA": 18.1, "PBE0": 20.31, "ωB97M-V": 20.62, "Hartree–Fock": 22.9, "MP2": 18.5, "CCSD(T)": 19.76, "ZBL": 50.35, "Kr–C": 34.07, "Molière": 42.51}, {"distance_Å": 1.5, "r²SCAN": 11.58, "LDA": 10.36, "PBE0": 12.51, "ωB97M-V": 12.78, "Hartree–Fock": 15.29, "MP2": 11.03, "CCSD(T)": 12.08, "ZBL": 35.64, "Kr–C": 22.54, "Molière": 27.41}, {"distance_Å": 1.6, "r²SCAN": 6.68, "LDA": 5.526, "PBE0": 7.576, "ωB97M-V": 7.846, "Hartree–Fock": 10.5, "MP2": 6.475, "CCSD(T)": 7.284, "ZBL": 25.57, "Kr–C": 14.98, "Molière": 17.76}, {"distance_Å": 1.8, "r²SCAN": 1.516, "LDA": 0.512, "PBE0": 2.333, "ωB97M-V": 2.613, "Hartree–Fock": 5.273, "MP2": 1.882, "CCSD(T)": 2.268, "ZBL": 13.64, "Kr–C": 6.705, "Molière": 7.536}, {"distance_Å": 2.0, "r²SCAN": -0.782, "LDA": -1.709, "PBE0": -0.002, "ωB97M-V": 0.176, "Hartree–Fock": 2.637, "MP2": -0.08, "CCSD(T)": -0.068, "ZBL": 7.566, "Kr–C": 3.04, "Molière": 3.238}, {"distance_Å": 2.2, "r²SCAN": -1.763, "LDA": -2.555, "PBE0": -1.102, "ωB97M-V": -0.98, "Hartree–Fock": 1.175, "MP2": -1.033, "CCSD(T)": -1.208, "ZBL": 4.326, "Kr–C": 1.393, "Molière": 1.405}], "closest_approach": {"about": "The turning point of a head-on collision with that energy in the centre-of-mass frame, by interpolating each method's energies.", "values": [{"energy_eV": 1, "distance_Å": {"r²SCAN": 1.833, "LDA": 1.771, "PBE0": 1.895, "ωB97M-V": 1.915, "MP2": 1.872, "CCSD(T)": 1.89, "ZBL": 2.762, "Kr–C": 2.286, "Molière": 2.282}, "formulas'_errors_in_%_of_r²SCAN's_distance": {"ZBL": 50.7, "Kr–C": 24.7, "Molière": 24.5}, "of_the_methods_but_Hartree–Fock": {"spread_in_%_of_r²SCAN's_distance": 7.8, "against_ZBL": "all stop the atoms closer together"}}, {"energy_eV": 3, "distance_Å": {"r²SCAN": 1.723, "LDA": 1.68, "PBE0": 1.763, "ωB97M-V": 1.779, "Hartree–Fock": 1.964, "MP2": 1.733, "CCSD(T)": 1.759, "ZBL": 2.336, "Kr–C": 2.003, "Molière": 2.018}, "formulas'_errors_in_%_of_r²SCAN's_distance": {"ZBL": 35.5, "Kr–C": 16.2, "Molière": 17.1}, "of_the_methods_but_Hartree–Fock": {"spread_in_%_of_r²SCAN's_distance": 5.7, "against_ZBL": "all stop the atoms closer together"}}, {"energy_eV": 10, "distance_Å": {"r²SCAN": 1.528, "LDA": 1.506, "PBE0": 1.545, "ωB97M-V": 1.551, "Hartree–Fock": 1.614, "MP2": 1.519, "CCSD(T)": 1.538, "ZBL": 1.904, "Kr–C": 1.7, "Molière": 1.734}, "formulas'_errors_in_%_of_r²SCAN's_distance": {"ZBL": 24.6, "Kr–C": 11.3, "Molière": 13.5}, "of_the_methods_but_Hartree–Fock": {"spread_in_%_of_r²SCAN's_distance": 2.9, "against_ZBL": "all stop the atoms closer together"}}, {"energy_eV": 30, "distance_Å": {"r²SCAN": 1.312, "LDA": 1.304, "PBE0": 1.318, "ωB97M-V": 1.321, "Hartree–Fock": 1.337, "MP2": 1.306, "CCSD(T)": 1.315, "ZBL": 1.551, "Kr–C": 1.431, "Molière": 1.479}, "formulas'_errors_in_%_of_r²SCAN's_distance": {"ZBL": 18.3, "Kr–C": 9.1, "Molière": 12.8}, "of_the_methods_but_Hartree–Fock": {"spread_in_%_of_r²SCAN's_distance": 1.4, "against_ZBL": "all stop the atoms closer together"}}, {"energy_eV": 100, "distance_Å": {"r²SCAN": 1.068, "LDA": 1.066, "PBE0": 1.07, "ωB97M-V": 1.072, "Hartree–Fock": 1.074, "MP2": 1.067, "CCSD(T)": 1.069, "ZBL": 1.214, "Kr–C": 1.147, "Molière": 1.208}, "formulas'_errors_in_%_of_r²SCAN's_distance": {"ZBL": 13.6, "Kr–C": 7.4, "Molière": 13.1}, "of_the_methods_but_Hartree–Fock": {"spread_in_%_of_r²SCAN's_distance": 0.6, "against_ZBL": "all stop the atoms closer together"}}, {"energy_eV": 300, "distance_Å": {"r²SCAN": 0.853, "LDA": 0.852, "PBE0": 0.854, "ωB97M-V": 0.854, "Hartree–Fock": 0.854, "MP2": 0.853, "CCSD(T)": 0.854, "ZBL": 0.946, "Kr–C": 0.904, "Molière": 0.97}, "formulas'_errors_in_%_of_r²SCAN's_distance": {"ZBL": 10.8, "Kr–C": 6.0, "Molière": 13.7}, "of_the_methods_but_Hartree–Fock": {"spread_in_%_of_r²SCAN's_distance": 0.3, "against_ZBL": "all stop the atoms closer together"}}, {"energy_eV": 1000, "distance_Å": {"r²SCAN": 0.646, "LDA": 0.645, "PBE0": 0.646, "ωB97M-V": 0.646, "Hartree–Fock": 0.646, "ZBL": 0.691, "Kr–C": 0.665, "Molière": 0.724}, "formulas'_errors_in_%_of_r²SCAN's_distance": {"ZBL": 7.1, "Kr–C": 3.0, "Molière": 12.1}, "of_the_methods_but_Hartree–Fock": {"spread_in_%_of_r²SCAN's_distance": 0.2, "against_ZBL": "all stop the atoms closer together"}}, {"energy_eV": 3000, "distance_Å": {"r²SCAN": 0.4716, "LDA": 0.4712, "PBE0": 0.4715, "ωB97M-V": 0.4717, "Hartree–Fock": 0.4715, "ZBL": 0.4963, "Kr–C": 0.4799, "Molière": 0.519}, "formulas'_errors_in_%_of_r²SCAN's_distance": {"ZBL": 5.2, "Kr–C": 1.7, "Molière": 9.9}, "of_the_methods_but_Hartree–Fock": {"spread_in_%_of_r²SCAN's_distance": 0.1, "against_ZBL": "all stop the atoms closer together"}}]}, "momentum_transfer_cross_section": {"about": "The classical scattering integral of 1 − cos θ over the impact area, at that energy in the centre-of-mass frame, by our own quadrature. A calculated curve counts only where it's positive, so the pair's attraction is left out. The nuclear stopping is the energy that the moving atom loses to one at rest, integrated over the impact area, and so is that area times half its loss in a head-on collision. It's for the elements' mean masses, and leaves out electronic stopping.", "values": [{"energy_eV": 100, "area_Å²": {"r²SCAN": 4.09, "LDA": 4.07, "PBE0": 4.1, "ωB97M-V": 4.11, "MP2": 4.06, "CCSD(T)": 4.09, "ZBL": 5.35, "Kr–C": 4.73, "Molière": 5.18}, "formulas'_errors_in_%_of_r²SCAN's_area": {"ZBL": 31.0, "Kr–C": 15.7, "Molière": 26.7}, "nuclear_stopping": {"Cu on Hf": {"energy_in_the_laboratory_eV": 136, "eV_Å²": {"r²SCAN": 215.0, "ZBL": 281.0}}, "Hf on Cu": {"energy_in_the_laboratory_eV": 381, "eV_Å²": {"r²SCAN": 603.0, "ZBL": 790.0}}}}, {"energy_eV": 300, "area_Å²": {"r²SCAN": 2.67, "LDA": 2.66, "PBE0": 2.67, "ωB97M-V": 2.68, "MP2": 2.66, "CCSD(T)": 2.67, "ZBL": 3.32, "Kr–C": 3.02, "Molière": 3.43}, "formulas'_errors_in_%_of_r²SCAN's_area": {"ZBL": 24.4, "Kr–C": 13.2, "Molière": 28.6}, "nuclear_stopping": {"Cu on Hf": {"energy_in_the_laboratory_eV": 407, "eV_Å²": {"r²SCAN": 420.0, "ZBL": 523.0}}, "Hf on Cu": {"energy_in_the_laboratory_eV": 1143, "eV_Å²": {"r²SCAN": 1180.0, "ZBL": 1470.0}}}}, {"energy_eV": 1000, "area_Å²": {"r²SCAN": 1.56, "LDA": 1.56, "PBE0": 1.56, "ωB97M-V": 1.56, "ZBL": 1.84, "Kr–C": 1.7, "Molière": 2.0}, "formulas'_errors_in_%_of_r²SCAN's_area": {"ZBL": 17.5, "Kr–C": 8.6, "Molière": 27.8}, "nuclear_stopping": {"Cu on Hf": {"energy_in_the_laboratory_eV": 1356, "eV_Å²": {"r²SCAN": 820.0, "ZBL": 964.0}}, "Hf on Cu": {"energy_in_the_laboratory_eV": 3809, "eV_Å²": {"r²SCAN": 2300.0, "ZBL": 2710.0}}}}, {"energy_eV": 3000, "area_Å²": {"r²SCAN": 0.881, "LDA": 0.88, "PBE0": 0.881, "ωB97M-V": 0.881, "ZBL": 0.985, "Kr–C": 0.917, "Molière": 1.09}, "formulas'_errors_in_%_of_r²SCAN's_area": {"ZBL": 11.8, "Kr–C": 4.1, "Molière": 23.2}, "nuclear_stopping": {"Cu on Hf": {"energy_in_the_laboratory_eV": 4068, "eV_Å²": {"r²SCAN": 1390.0, "ZBL": 1550.0}}, "Hf on Cu": {"energy_in_the_laboratory_eV": 11426, "eV_Å²": {"r²SCAN": 3900.0, "ZBL": 4360.0}}}}]}, "electronic_states": {"about": "In r²SCAN. The screening is the energy as a share of the bare nuclei's repulsion. The spin is the excess of electrons with one spin over those with the other, or 2S. Where S² is well over S(S + 1), the determinant mixes several spin states, and its spin needn't be the true ground state's. Other methods' spins are given where their lowest configuration's differs. A dipole is positive if the second atom's end is. The next configuration's energy is over the lowest's, and is given only where one that was run lies within 1 eV. It has to differ in its numbers of σ, π, δ or φ electrons, or of doubly filled orbitals.", "values": [{"distance_Å": 0.35, "screening": 0.0866, "electrons": "35 σ, 42 π, 20 δ, 4 φ", "spin": 3, "S²": 3.76, "highest_filled_level_eV": -6.11, "dipole_D": -0.89, "starts_tried": 11}, {"distance_Å": 0.4, "screening": 0.0665, "electrons": "36 σ, 42 π, 19 δ, 4 φ", "spin": 3, "S²": 3.86, "highest_filled_level_eV": -6.82, "dipole_D": 1.51, "spin_in_other_methods": {"LDA": 1, "ωB97M-V": 1}, "next_configuration_eV": 0.44, "starts_tried": 18}, {"distance_Å": 0.45, "screening": 0.052, "electrons": "36 σ, 42 π, 19 δ, 4 φ", "spin": 3, "S²": 3.77, "highest_filled_level_eV": -6.11, "dipole_D": 1.46, "spin_in_other_methods": {"LDA": 1}, "next_configuration_eV": 0.35, "starts_tried": 20}, {"distance_Å": 0.5, "screening": 0.0413, "electrons": "36 σ, 42 π, 19 δ, 4 φ", "spin": 3, "S²": 3.76, "highest_filled_level_eV": -5.04, "dipole_D": 1.23, "next_configuration_eV": 0.85, "starts_tried": 22}, {"distance_Å": 0.6, "screening": 0.0265, "electrons": "37 σ, 42 π, 18 δ, 4 φ", "spin": 5, "S²": 8.75, "highest_filled_level_eV": -4.6, "dipole_D": 3.79, "starts_tried": 21}, {"distance_Å": 0.7, "screening": 0.0167, "electrons": "37 σ, 42 π, 18 δ, 4 φ", "spin": 5, "S²": 8.75, "highest_filled_level_eV": -3.81, "dipole_D": 3.94, "next_configuration_eV": 0.56, "starts_tried": 20}, {"distance_Å": 0.8, "screening": 0.0107, "electrons": "38 σ, 42 π, 17 δ, 4 φ", "spin": 3, "S²": 3.76, "highest_filled_level_eV": -4.64, "dipole_D": 3.85, "next_configuration_eV": 0.64, "starts_tried": 28}, {"distance_Å": 0.9, "screening": 0.00701, "electrons": "38 σ, 42 π, 17 δ, 4 φ", "spin": 3, "S²": 3.77, "highest_filled_level_eV": -4.34, "dipole_D": 3.99, "next_configuration_eV": 0.83, "starts_tried": 23}, {"distance_Å": 1.0, "screening": 0.00468, "electrons": "38 σ, 42 π, 17 δ, 4 φ", "spin": 3, "S²": 3.77, "highest_filled_level_eV": -4.1, "dipole_D": 4.13, "next_configuration_eV": 0.82, "starts_tried": 24}, {"distance_Å": 1.1, "screening": 0.00313, "electrons": "38 σ, 42 π, 17 δ, 4 φ", "spin": 3, "S²": 3.77, "highest_filled_level_eV": -3.94, "dipole_D": 4.12, "next_configuration_eV": 0.69, "starts_tried": 24}, {"distance_Å": 1.2, "screening": 0.00208, "electrons": "38 σ, 42 π, 17 δ, 4 φ", "spin": 3, "S²": 3.78, "highest_filled_level_eV": -3.81, "dipole_D": 3.98, "next_configuration_eV": 0.47, "starts_tried": 25}, {"distance_Å": 1.3, "screening": 0.00137, "electrons": "38 σ, 42 π, 17 δ, 4 φ", "spin": 3, "S²": 3.79, "highest_filled_level_eV": -3.68, "dipole_D": 3.83, "next_configuration_eV": 0.25, "starts_tried": 26}, {"distance_Å": 1.4, "screening": 0.0009, "electrons": "38 σ, 42 π, 17 δ, 4 φ", "spin": 3, "S²": 3.79, "highest_filled_level_eV": -3.54, "dipole_D": 3.71, "next_configuration_eV": 0.05, "starts_tried": 21}, {"distance_Å": 1.5, "screening": 0.000578, "electrons": "39 σ, 42 π, 16 δ, 4 φ", "spin": 3, "S²": 3.76, "highest_filled_level_eV": -4.11, "dipole_D": 2.38, "next_configuration_eV": 0.08, "starts_tried": 24}, {"distance_Å": 1.6, "screening": 0.000355, "electrons": "39 σ, 42 π, 16 δ, 4 φ", "spin": 3, "S²": 3.76, "highest_filled_level_eV": -4.09, "dipole_D": 2.35, "next_configuration_eV": 0.07, "starts_tried": 23}, {"distance_Å": 1.8, "screening": 9.07e-05, "electrons": "39 σ, 41 π, 17 δ, 4 φ", "spin": 3, "S²": 3.77, "highest_filled_level_eV": -3.63, "dipole_D": 2.0, "next_configuration_eV": 0.02, "starts_tried": 22}, {"distance_Å": 2.0, "screening": -5.2e-05, "electrons": "40 σ, 41 π, 16 δ, 4 φ", "spin": 1, "S²": 1.5, "highest_filled_level_eV": -3.72, "dipole_D": 1.4, "spin_in_other_methods": {"Hartree–Fock": 3, "MP2": 3}, "next_configuration_eV": 0.04, "starts_tried": 27}, {"distance_Å": 2.2, "screening": -0.000129, "electrons": "40 σ, 41 π, 16 δ, 4 φ", "spin": 1, "S²": 1.48, "highest_filled_level_eV": -3.71, "dipole_D": 1.2, "spin_in_other_methods": {"Hartree–Fock": 3}, "next_configuration_eV": 0.09, "starts_tried": 27}]}, "convergence_with_the_basis": [{"distance_Å": 0.45, "r²SCAN_eV": {"double_zeta": 3525.0, "triple_zeta": 3476.2, "quadruple_zeta": 3470.7}, "triple_over_quadruple_in_%": 0.2}, {"distance_Å": 0.9, "r²SCAN_eV": {"double_zeta": 238.4, "triple_zeta": 234.2, "quadruple_zeta": 233.6}, "triple_over_quadruple_in_%": 0.2}, {"distance_Å": 1.3, "r²SCAN_eV": {"double_zeta": 32.31, "triple_zeta": 31.77, "quadruple_zeta": 31.56}, "triple_over_quadruple_in_%": 0.7}, {"distance_Å": 1.8, "r²SCAN_eV": {"double_zeta": 1.578, "triple_zeta": 1.516, "quadruple_zeta": 1.479}, "triple_over_quadruple_in_%": 2.5}], "against_VASP": {"about": "How close VASP's PAW files can come. These are other runs than those above: r²SCAN without spin and with Fermi smearing of 0.3 eV, for the pair and its atoms, so that both codes treat spin and occupations alike. The values are free energies. VASP had its PBE-made files, a cubic box of 11 Å and the stated cutoff. Its error is against PySCF with all electrons, and includes those of its frozen cores, its overlapping spheres, its cutoff and its box, and that of PySCF's basis. The box's reached 3.5% in tests with Cs, at 3 eV. VASP's error is given as a percentage only where the all-electron repulsion is over 3 eV. A null is a run that didn't converge or finish, as VASP's may not where its spheres overlap far.", "values": [{"distance_Å": 1.0, "all_electrons_eV": 140.7, "VASP_eV": {"Cu and Hf at 400 eV": 44.8, "Cu_pv and Hf_pv at 400 eV": 171.6, "Cu_sv_GW and Hf_sv_GW at 900 eV": 162.5}, "error_in_%": {"Cu and Hf at 400 eV": -68.2, "Cu_pv and Hf_pv at 400 eV": 22.0, "Cu_sv_GW and Hf_sv_GW at 900 eV": 15.5}}, {"distance_Å": 1.1, "all_electrons_eV": 85.5, "VASP_eV": {"Cu and Hf at 400 eV": 26.95, "Cu_pv and Hf_pv at 400 eV": 107.1, "Cu_sv_GW and Hf_sv_GW at 900 eV": 95.11}, "error_in_%": {"Cu and Hf at 400 eV": -68.5, "Cu_pv and Hf_pv at 400 eV": 25.3, "Cu_sv_GW and Hf_sv_GW at 900 eV": 11.2}}, {"distance_Å": 1.2, "all_electrons_eV": 52.01, "VASP_eV": {"Cu and Hf at 400 eV": 16.24, "Cu_pv and Hf_pv at 400 eV": 64.43, "Cu_sv_GW and Hf_sv_GW at 900 eV": 55.57}, "error_in_%": {"Cu and Hf at 400 eV": -68.8, "Cu_pv and Hf_pv at 400 eV": 23.9, "Cu_sv_GW and Hf_sv_GW at 900 eV": 6.8}}, {"distance_Å": 1.3, "all_electrons_eV": 31.52, "VASP_eV": {"Cu and Hf at 400 eV": 9.774, "Cu_pv and Hf_pv at 400 eV": 37.21, "Cu_sv_GW and Hf_sv_GW at 900 eV": 32.7}, "error_in_%": {"Cu and Hf at 400 eV": -69.0, "Cu_pv and Hf_pv at 400 eV": 18.0, "Cu_sv_GW and Hf_sv_GW at 900 eV": 3.7}}, {"distance_Å": 1.4, "all_electrons_eV": 18.95, "VASP_eV": {"Cu and Hf at 400 eV": 5.87, "Cu_pv and Hf_pv at 400 eV": 20.99, "Cu_sv_GW and Hf_sv_GW at 900 eV": 19.34}, "error_in_%": {"Cu and Hf at 400 eV": -69.0, "Cu_pv and Hf_pv at 400 eV": 10.7, "Cu_sv_GW and Hf_sv_GW at 900 eV": 2.1}}, {"distance_Å": 1.5, "all_electrons_eV": 11.18, "VASP_eV": {"Cu and Hf at 400 eV": 3.504, "Cu_pv and Hf_pv at 400 eV": 11.68, "Cu_sv_GW and Hf_sv_GW at 900 eV": 11.29}, "error_in_%": {"Cu and Hf at 400 eV": -68.7, "Cu_pv and Hf_pv at 400 eV": 4.5, "Cu_sv_GW and Hf_sv_GW at 900 eV": 1.0}}, {"distance_Å": 1.6, "all_electrons_eV": 6.301, "VASP_eV": {"Cu and Hf at 400 eV": 1.938, "Cu_pv and Hf_pv at 400 eV": 6.289, "Cu_sv_GW and Hf_sv_GW at 900 eV": 6.274}, "error_in_%": {"Cu and Hf at 400 eV": -69.2, "Cu_pv and Hf_pv at 400 eV": -0.2, "Cu_sv_GW and Hf_sv_GW at 900 eV": -0.4}}, {"distance_Å": 1.8, "all_electrons_eV": 1.123, "VASP_eV": {"Cu and Hf at 400 eV": -0.148, "Cu_pv and Hf_pv at 400 eV": 1.004, "Cu_sv_GW and Hf_sv_GW at 900 eV": 1.004}}, {"distance_Å": 2.0, "all_electrons_eV": -1.13, "VASP_eV": {"Cu and Hf at 400 eV": -1.456, "Cu_pv and Hf_pv at 400 eV": -1.198, "Cu_sv_GW and Hf_sv_GW at 900 eV": -1.211}}, {"distance_Å": 2.2, "all_electrons_eV": -2.054, "VASP_eV": {"Cu and Hf at 400 eV": -2.118, "Cu_pv and Hf_pv at 400 eV": -2.087, "Cu_sv_GW and Hf_sv_GW at 900 eV": -2.089}}, {"distance_Å": 2.4, "all_electrons_eV": -2.315, "VASP_eV": {"Cu and Hf at 400 eV": -2.3, "Cu_pv and Hf_pv at 400 eV": -2.323, "Cu_sv_GW and Hf_sv_GW at 900 eV": -2.321}}]}, "notes_on_the_results": {"doubts": ["At 1, 1.1, 1.2, 2 Å a coupled-cluster amplitude is over 0.25, so one determinant describes the pair poorly, and MP2 and CCSD(T) are less sure there."]}, "run_times": ["a free atom's levels in PySCF, in r²SCAN and then Hartree–Fock, to choose its frozen core, 2 runs (1 atoms): 3 to 20 s each on 16 vCPUs (AMD EPYC).", "all-electron runs of a free atom in PySCF: a search of its configurations in r²SCAN, and then LDA, PBE0, ωB97M-V, Hartree–Fock, MP2 and CCSD(T), 2 runs (1 atoms): 24 to 657 s each on 16 vCPUs (AMD EPYC).", "all-electron runs of the pair at each distance in PySCF: a search of its configurations in r²SCAN, and then LDA, PBE0, ωB97M-V, Hartree–Fock, MP2 and CCSD(T) (2 atoms): 10,419 s on 32 vCPUs (AMD EPYC).", "a search of the pair's configurations, in all-electron Hartree–Fock in PySCF (2 atoms): 5,358 s on 32 vCPUs (Intel Xeon).", "all-electron runs of a free atom in PySCF, from each high-spin filling of its s and d orbitals: r²SCAN, LDA, PBE0, ωB97M-V, Hartree–Fock, MP2 and CCSD(T), 2 runs (1 atoms): 27 to 282 s each on 16 vCPUs (AMD EPYC).", "all-electron r²SCAN single points without spin in PySCF, of the pair and its atoms (2 atoms): 321 s on 16 vCPUs (AMD EPYC)."]}